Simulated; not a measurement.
{"formula": "LaNi2In3", "space_group": "P6/mmm", "property": "relaxed structure and formation energy", "method": {"name": "r²SCAN", "program": "dft", "known_error": "On alloys and other crystals with few anions or none in our tests, it missed measured formation enthalpies by 0.05 eV per atom and volumes by 1.5% on average. Its competing phases and elements may have used any of our builds. Put on one zero, their energies agreed within 0.13 meV per atom in nine of ten, but about one magnetic run in fifty ended in another state."}, "notes": ["A learned potential took the relaxation's first steps, and DFT finished it. No distortion of lower symmetry was looked for, except any that an order of spins or orbitals brings, so the crystal may be unstable against one.", "The hull is built from a list of measured and predicted phases of these elements, in the same method. Most of those were relaxed by a learned potential and then loosely by DFT, which in a few left the potential's cell as it was.", "In our tests the cohesive energies of 22 transition metals missed by 0.4 eV per atom on average, and a compound carries its elements' errors in proportion.", "The states at the Fermi level are averaged over about 0.1 eV.", "A label such as La1 counts that element's sites, in the structure's order.", "The formation energy is relative to double hcp La, ferromagnetic fcc Ni and tetragonal In."], "values": {"formation_energy_eV_per_atom": -0.39, "energy_above_hull_meV_per_atom": 49, "cohesive_energy_eV_per_atom": 3.8, "band_gap_eV": 0.0, "states_at_fermi_level_per_eV_per_atom": 0.39, "unenhanced_sommerfeld_coefficient_mJ_per_K2_per_mol_of_atoms": 0.92, "density_g_per_cm3": 8.21, "volume_Å3_per_atom": 20.25, "magnetic_order": "none", "dimensions_of_bonding": 3, "is_polar": false, "nearest_neighbours_Å": {"Ni–In": 2.69, "La–Ni": 3.08}, "neighbours": {"La1": "6 Ni at 3.08 Å and 12 In at 3.61 Å", "La2": "6 Ni at 3.38 Å and 12 In (6 at 3.48 and 6 at 3.58 Å)", "Ni": "6 In (4 at 2.69 and 2 at 2.71 Å), 2 Ni at 3.08 Å and 3 La (1 at 3.08 and 2 at 3.38 Å)", "In1": "4 Ni at 2.71 Å, 4 In at 2.99 Å and 4 La at 3.58 Å", "In2": "4 Ni at 2.69 Å, 4 In (2 at 2.86 and 2 at 2.99 Å) and 4 La (2 at 3.48 and 2 at 3.61 Å)"}, "lowest_mixture_of_other_formulas": [{"formula": "LaNi2In2", "space_group": "C2/m", "share_of_atoms": 0.556, "formation_energy_eV_per_atom": -0.449, "structure_is_from": "Alexandria"}, {"formula": "LaNiIn4", "space_group": "Cmcm", "share_of_atoms": 0.333, "formation_energy_eV_per_atom": -0.494, "structure_is_from": "the Materials Project"}, {"formula": "NiIn", "space_group": "P6/mmm", "share_of_atoms": 0.111, "formation_energy_eV_per_atom": -0.222, "structure_is_from": "the Materials Project"}], "energy_above_that_mixture_meV_per_atom": 49}, "structure": {"cell": {"a": 9.787, "c": 4.393}, "sites": [["La", "1a", 0, 0, 0], ["La", "2d", "1/3", "2/3", 0.5], ["Ni", "6l", 0.1819, 0.3638, 0], ["In", "3f", 0.5, 0, 0], ["In", "6k", 0.2923, 0, 0.5]], "relaxed_in": "r²SCAN", "before_relaxation": {"source": "a guess, made by putting other elements into a known structure and scaling its cell", "space_group": "P6/mmm", "cell": {"a": 9.828, "c": 4.433}, "sites": [["La", "1a", 0, 0, 0], ["La", "2d", "1/3", "2/3", 0.5], ["Ni", "6l", 0.1831, 0.3662, 0], ["In", "3f", 0.5, 0, 0], ["In", "6k", 0.2936, 0, 0.5]]}}, "notes_on_the_results": {"notes": ["Another structure of this formula, one built by analogy with a form of LaNi₂Al₃, in space group Cmcm, lies 27 meV per atom above the crystal.", "No lower state came from starting with parallel or opposed spins."]}, "run_times": {"relaxation_and_ground_state": ["The learned potential PET-OMat, first guess at the structure, which DFT may not use (18 atoms): 8 s on 4 vCPUs (AMD EPYC).", "r²SCAN single point, 7 runs (18 atoms): from 22 s (128 k-points, light settings) to 1.7 min (128 k-points, spin-polarised, light settings) on 4 vCPUs (Intel Xeon), summing to 7.3 min.", "r²SCAN single point, 4 runs (spin-polarised, light settings): from 24 s (36 atoms, 4×4×4 k-mesh) to 52 s (36 atoms, 64 k-points) on 16 vCPUs (Intel Xeon), summing to 2.5 min.", "r²SCAN relaxation (18 atoms, 144 k-points, 5 steps): 23 s on 16 vCPUs (Intel Xeon).", "r²SCAN single point with band energies (18 atoms, 144 k-points, bands at 88 k-points): 23 s on 16 vCPUs (Intel Xeon).", "Together these used 83 vCPU-minutes."]}}